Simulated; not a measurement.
{"formula": "Ba3Ag2", "space_group": "R-3", "property": "electron–phonon coupling and superconductivity", "method": {"name": "An attempt at harmonic phonons and their coupling to the electrons by linear response in r²SCAN, without spin–orbit coupling, and then at the isotropic Eliashberg equations, with an assumed μ* of 0.13, the conventional value (arXiv:cond-mat/9604124), which we take at the phonons' root mean square energy", "program": "dft", "known_error": "In our tests on 39 superconductors it gave 0.3 to 5.5 times the measured transition temperature, and typically 1.3 times, on 20 its λ was typically 1.5 times the value inferred from experiment, and a few metals that hardly superconduct, or don't, got transitions of up to 12 K."}, "caution": "Some of these results are doubtful; see the notes after them.", "values": {"electron_phonon_coupling_lambda": null, "superconducting_temperature_K": null}, "structure": {"cell": {"a": 10.497, "c": 19.448}, "sites": [["Ba", "3a", 0, 0, 0], ["Ba", "6c", 0, 0, 0.2057], ["Ba", "18f", 0.0212, 0.261, 0.5939], ["Ag", "18f", 0.0268, 0.5973, 0.5612]], "relaxed_in": "r²SCAN", "starting_structure": "a calculated one from the Materials Project"}, "ground_state": {"method": "r²SCAN", "program": "dft", "energy_above_hull_meV_per_atom": 4, "magnetic_order": "ferromagnetic", "kind_of_order_is_decided_in_this_method": false}, "notes_on_the_results": {"notes": ["No value is given. The ground state has moments, which a run in PBEsol didn't keep, and this calculation is of the crystal without them.", "Its Fermi surface has features that are too fine for the mesh. There were 2 runs, in which the phonons' mesh, the k-points and the Fermi surface's mesh stood for supercells of the following widths. At 14, 28 and 83 Å, the Fermi surface wasn't well resolved, and λ was 0.69. At 14, 28 and 110 Å, the same happened. No larger mesh was tried, by our limits on a calculation's memory and time. The run's numbers follow all the same. They may be far off.", "The DFT code relaxed the crystal again in r²SCAN, where its volume is 0.3% larger. Linear response gave its harmonic phonons and their coupling to the electrons, on a mesh that stands for a supercell 14 Å wide. The electrons' smearing of 0.4 eV, with which the phonons were calculated, can hide a weak charge-density wave. For the sums over the Fermi surface, the phonons and their coupling were interpolated onto a much denser mesh.", "Coupling: λ = 0.69, with 1.08 states per eV per atom at r²SCAN's Fermi level. The density of states is averaged over much less than 0.1 eV, and a mean over that range differs from it. The phonons that couple have a logarithmic mean of 5.2 meV and a root mean square of 6.2 meV, so λ⟨ω²⟩ = 27 meV². That product goes inversely as the mass of the atoms that move, so it weighs light atoms most, and compares the strength of scattering only between crystals of like masses. The highest phonon is 11.4 meV.", "Phonons under 5.6 meV give half of λ. By wavevector, the 46% of the zone that couples most strongly gives half. The three lowest of the 45 branches give 20%. By the atoms that move, Ba gives 0.43 and Ag gives 0.25.", "Transition: the isotropic Eliashberg equations give 1.4 K with an assumed repulsion of μ* = 0.13 at the phonons' root mean square energy, 1.9 K with 0.10 and 0.94 K with 0.16. McMillan's formula gives 1.5 K, and Allen and Dynes's 1.5 K.", "The anisotropic equations, which let the gap vary over the Fermi surface as it can in a clean crystal, and follow the density of states away from the Fermi level, give 1.5 K. At a quarter of that temperature, the middle 90% of the states at the Fermi level have gaps of 0.21 to 0.25 meV, a spread of 21% of their mean.", "The coupling makes the electrons 1 + λ = 1.69 times as heavy, and with that their heat capacity over the temperature is γ = 21.40 mJ/(mol K²) per formula unit. The bands alone give a plasma energy of E = 1.5 eV and a Fermi speed of v = 0.19 × 10⁶ m/s, in the mean over directions. Without defects, the London penetration depth is then ħc√(1 + λ)/E = 167 nm. Mitrović's fit gives a superconducting gap of Δ = 0.211 meV for the isotropic transition, and so a coherence length of ħv/(πΔ(1 + λ)) = 110 nm.", "With an eighth of the points on the mesh for the Fermi surface, λ comes out within 1%, and the transition within 0.1 K. The density of states on the mesh for the Fermi surface is 11% above the converged one, so λ is probably about as much too high. The figure that is given for the states at the Fermi level is the converged one, and not the mesh's. These numbers are from the run at 14, 28 and 110 Å. At q = (0, 0, 1.5) and q = (0.5, 0, 0.5) in the reciprocal axes of the cell that is given, where a distortion would double the primitive cell, the phonons are merely interpolated, so an instability there could be missed.", "The remaining notes are on the crystal's structure and ground state.", "The magnetic order is undecided, since a rougher run with opposed spins, which are slight within the atomic spheres, ended near or below parallel spins and wasn't followed up. DFT often gives a metal weak moments that the real one lacks, so this one's may not be real."]}, "run_times": {"this_property": ["r²SCAN single point (15 atoms, 3×3×3 k-mesh): 9 s on 4 vCPUs (AMD EPYC).", "r²SCAN relaxation, 2 runs (15 atoms): 14 s (81 k-points, 4 steps) and 17 s (162 k-points, 2 steps) on 16 vCPUs (AMD EPYC).", "r²SCAN DFPT electron–phonon coupling with its ground state, Boltzmann resistivity and Eliashberg equations, 2 runs (15 atoms, 32 k-points, 4-point q-mesh): 2.9 h (864-point fine k- and q-mesh) and 3.3 h (2,048-point fine k- and q-mesh) on 60 vCPUs (Intel Xeon).", "Together these used 370 vCPU-hours."]}}